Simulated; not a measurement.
{"formula": "SrCe(PO4)2", "space_group": "C2/m", "property": "refractive index and optical absorption", "method": {"name": "r²SCAN by independent particles, moved to HSE06's gap, without excitons, local fields, phonons or spin–orbit coupling", "program": "dft", "known_error": "In our tests on 54 crystals with direct gaps over 1.2 eV, it missed the refractive index measured below the gap by 3% on average, while Abbe numbers were about a quarter too high, and absorption near the edge was often only half the measured."}, "notes": ["r²SCAN misplaces the f levels of Ce, so the transitions from or to them are unreliable.", "The onsets share the error of HSE06's gap. In our three tests on gaps that end in an empty f level, HSE06 without spin–orbit coupling lay 0 to 1.1 eV above the measured optical gap.", "Coordinates of k are in the reciprocal axes of the conventional cell.", "The remaining notes are on the crystal's structure and ground state.", "The gap in r²SCAN is typically 20 to 30% too narrow, by our tests."], "caution": "Some of these results are doubtful; see the notes after them.", "values": {"refractive_index_at_long_wavelengths": 1.79, "electronic_permittivity": 3.2, "refractive_index_at_589_nm": 1.86, "refractive_index_at_589_nm_by_polarisation": {"along b": 1.83, "at 21° from a": 1.85, "at 23° from c": 1.9}, "birefringence_at_long_wavelengths": 0.066, "birefringence_at_589_nm": 0.07, "abbe_number": 13, "onset_of_direct_absorption_at_1_per_μm_eV": 3.26, "onset_above_band_gap_eV": 0.16, "onset_of_direct_absorption_at_10_per_μm_eV": 3.38, "direct_absorption_at_589_nm_per_μm": 0, "efficiency_of_an_ideal_solar_cell_0.5_μm_thick_by_direct_absorption_percent": 2.5}, "structure": {"cell": {"a": 8.17, "b": 5.416, "c": 7.923, "beta": 91.92}, "sites": [["Sr", "2a", 0, 0, 0], ["Ce", "2c", 0, 0, 0.5], ["P", "4i", 0.3762, 0, 0.7397], ["O", "4i", 0.2618, 0, 0.5792], ["O", "4i", 0.2933, 0, 0.9061], ["O", "8j", 0.016, 0.2649, 0.2755]], "relaxed_in": "r²SCAN", "starting_structure": "a calculated one, made by putting other elements into a structure from the Materials Project or the Crystallography Open Database and relaxing it with the learned potential PET-OMat"}, "ground_state": {"method": "r²SCAN", "program": "dft", "energy_above_hull_meV_per_atom": 54, "magnetic_order": "none"}, "notes_on_the_results": {"notes": ["Every transition is moved up by 1.50 eV, which makes the least direct gap 3.10 eV, as in HSE06. That is also its band gap.", "The transition across r²SCAN's least direct gap, at the zone-boundary point k = (0, 0, 0.5), is forbidden or nearly so: its Kane energy 2|p|²/m is under 0.01 eV. No transition at that point up to 3.0 eV higher has a mean Kane energy of 1 eV.", "Some polarisation reaches 1 per μm at 3.24 eV, and at 3.36 eV all of them do, a spread of 0.12 eV. The first polarisation lies perpendicular to the ab plane and the last nearly perpendicular to the bc plane, 79° apart.", "Up to 10 eV, the mean ε₂, smoothed by 0.1 eV, has peaks of 3.2 at 4.2 eV, 1.3 at 5.7 eV and 1.4 at 8.8 eV.", "Sunlight (AM1.5G) offers 1.4 mA/cm² above the band gap of 3.10 eV, of which a film 500 nm thick on a mirror, with no reflection at its front, absorbs 1.0. With only the radiative loss of a perfect absorber with that gap, a film's efficiency would be 2.5%.", "Spin–orbit coupling, which is left out, narrows the band gap by 0.08 eV, and may move the onsets by as much.", "The remaining notes are on the crystal's structure and ground state.", "The crystal lies 54 meV per atom above another structure of this formula, one built by analogy with a form of SrNpP₂O₈, in space group Cmce."]}, "run_times": {"this_property": ["HSE06 single point with band energies (12 atoms, 63 k-points, bands at 5 k-points): 68 s on 16 vCPUs (Intel Xeon).", "r²SCAN single point with independent-particle optics (12 atoms, 96 k-points, 48-point k-mesh for the optics, 95 bands, k·p interpolation between the k-points): 68 s on 4 vCPUs (Intel Xeon).", "r²SCAN single point with independent-particle optics (12 atoms, 96 k-points, 1 k-point for the optics, 35 empty bands): 22 s on 4 vCPUs (Intel Xeon).", "Together these used 24 vCPU-minutes."]}}